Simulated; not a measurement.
{"material": "amorphous Si₆₈H₂₀N₁₂ at 2.341 g/cm³", "nominal_atomic_percent": {"H": 20.0, "N": 12.0, "Si": 68.0}, "how_its_cells_were_made": "Learned potentials (NEPs) cooled 6 melts of about 116 atoms (starting temperature 2700 to 3100 K) at 5.9 to 27 K/ps, at the stated density. Of several coolings of each, the amorphous one of lowest energy was annealed by the learned potential PET-MAD. The amorphous ones were 6 from NEP89. VASP, in r²SCAN+rVV10 without spin, then relaxed each glass's atoms at 0 K. Springs hindered gas molecules from forming while it was hot. The density is an input. So fast a quench leaves far more dangling bonds than a real film has, and the composition may really crystallise or unmix.", "cell": "Number 3 of 6. One cell's values scatter about the glass's.", "atoms_in_the_cell": {"H": 24, "N": 14, "Si": 80}, "structure": {"method": "A learned potential's quench, last relaxed in r²SCAN+rVV10 by our DFT code.", "cubic_cell_side_angstrom": 12.051, "positions_angstrom": {"H": [[10.78, 5.85, 6.68], [2.39, 11.66, 8.68], [0.42, 11.28, 6.71], [1.95, 3.57, 4.57], [0.3, 1.92, 6.24], [5.15, 11.99, 6.5], [3.82, 8.12, 5.21], [11.92, 3.16, 3.33], [10.24, 7.77, 7.52], [2.39, 1.37, 3.94], [0.14, 4.47, 2.4], [11.45, 7.93, 4.25], [4.7, 7.49, 0.56], [4.66, 0.1, 8.58], [10.11, 5.76, 4.25], [5.92, 0.33, 0.31], [0.3, 5.07, 4.88], [0.53, 5.7, 9.51], [4.08, 9.88, 6.84], [10.26, 1.05, 5.56], [1.87, 7.15, 4.6], [11.1, 6.5, 2.62], [2.93, 0.93, 11.77], [4.55, 6.9, 3.98]], "N": [[3.34, 11.22, 1.59], [11.92, 2.26, 3.81], [4.77, 1.47, 4.47], [2.62, 0.18, 6.12], [10.31, 3.64, 5.66], [0.46, 11.72, 4.18], [1.79, 9.53, 5.58], [1.29, 1.09, 1.71], [4.24, 1.8, 1.75], [1.54, 7.15, 7.17], [11.57, 7.73, 5.24], [5.87, 11.7, 2.69], [3.99, 10.78, 4.43], [4.72, 9.03, 2.54]], "Si": [[9.14, 0.55, 3.04], [10.55, 9.58, 2.16], [6.64, 3.94, 9.01], [7.4, 11.08, 3.28], [5.51, 1.34, 2.87], [4.96, 3.0, 5.35], [3.06, 10.25, 0.13], [10.49, 4.1, 9.71], [0.26, 1.61, 7.93], [1.72, 8.18, 8.63], [0.12, 9.9, 9.12], [2.43, 0.8, 7.77], [5.9, 2.35, 7.43], [4.08, 8.37, 9.2], [9.92, 0.58, 0.88], [5.68, 5.43, 7.4], [10.95, 5.24, 5.35], [10.37, 4.91, 11.9], [10.96, 10.66, 0.17], [0.89, 6.86, 10.41], [10.41, 9.17, 10.53], [1.06, 1.1, 3.4], [9.01, 0.51, 8.44], [5.22, 4.86, 2.12], [11.75, 7.57, 1.82], [5.83, 7.73, 7.73], [0.4, 3.92, 8.46], [2.98, 4.4, 5.26], [4.2, 0.15, 5.39], [7.28, 5.26, 5.67], [1.92, 5.41, 7.23], [6.56, 8.79, 5.72], [5.25, 2.93, 10.66], [4.28, 3.26, 0.78], [3.8, 2.47, 8.81], [3.72, 8.33, 1.29], [8.3, 9.13, 9.72], [8.13, 9.32, 1.8], [7.64, 10.96, 5.77], [2.03, 6.93, 1.92], [6.45, 4.07, 3.95], [5.78, 11.62, 9.41], [10.13, 8.21, 6.09], [1.34, 11.19, 5.57], [8.69, 4.84, 8.55], [4.47, 10.7, 2.79], [11.11, 2.21, 5.3], [7.74, 2.5, 2.85], [8.43, 3.76, 0.85], [6.53, 6.75, 11.09], [7.71, 6.99, 9.04], [6.41, 0.98, 11.12], [8.75, 3.62, 6.49], [11.97, 1.69, 0.77], [7.69, 7.22, 2.72], [5.73, 8.09, 3.6], [0.29, 1.14, 10.58], [7.08, 5.65, 1.01], [2.54, 6.12, 11.8], [0.09, 3.97, 0.99], [2.94, 0.8, 1.2], [3.49, 5.8, 3.37], [11.01, 7.19, 11.68], [2.17, 3.91, 0.01], [3.75, 4.85, 8.53], [10.83, 11.15, 3.93], [4.88, 9.99, 10.73], [7.88, 1.39, 6.61], [6.93, 9.05, 11.63], [3.52, 9.52, 5.52], [8.51, 1.83, 11.59], [4.32, 6.34, 10.35], [10.98, 11.56, 7.79], [8.23, 7.28, 5.06], [9.92, 10.49, 5.95], [7.57, 10.78, 8.27], [10.1, 1.83, 9.94], [0.96, 10.93, 11.09], [1.78, 2.89, 10.03], [1.18, 7.91, 5.66]]}}, "density": {"method": "It's an input.", "g_per_cm3": 2.34}, "pressure": {"method": "The static pressure at that density, in r²SCAN+rVV10 by our DFT code.", "known_error": "It was within 1.5 GPa of VASP's in 19 films. It depends on the quench, and isn't a prediction of a deposited film's stress.", "gpa": 2.7}, "thermal_conductivity": {"method": "Calculated by the harmonic theory of Allen and Feldman, in r²SCAN+rVV10 without spin, by our plane-wave PAW DFT code. That relaxed the cell's atoms again at its volume, to 0.003 eV/Å, and found its force constants by perturbation theory, at 500 eV and the k-point (¼, ¼, ¼). They were interpolated to 4×4×4 wavevectors. The long-ranged forces of the Born charges are left out in this cell, where the filled and empty levels at that k-point, which may be a defect's, lie within 0.5 eV, and the levels there are smeared by 0.05 eV. A mode's diffusivity sums its couplings to the others by the heat flux, and we gave that sum's delta function a Gaussian's standard deviation of 1.2 meV, which is four spacings of the lower half of the modes. The modes have Bose–Einstein statistics, and the structure is frozen at every temperature. Anharmonicity, the long free paths of sound waves, any electrons' heat and a film's interfaces are left out.", "known_error": "It failed its check, and can read far too low. For 17 films of silicon nitride, silicon and carbon at room temperature, it gave a median 0.7 of the measured value, and 0.4 to 1.0 for eight in ten. It told them apart no better than one constant does. Hydrogenated silicon came out at a third of the measured value, and a bulk diamond-like carbon at under a tenth. Three carbon films read 0.8 to 1.5 at room temperature, and 0.4 to 0.9 at 100 K.", "cautions": ["Some of these results are doubtful; see the notes after them."], "at_300_k_w_per_m_k": 0.664, "along_x_y_and_z_at_300_k_w_per_m_k": [0.68, 0.716, 0.597], "by_temperature_w_per_m_k": {"100 K": 0.392, "150 K": 0.517, "200 K": 0.59, "250 K": 0.635, "300 K": 0.664, "400 K": 0.698, "500 K": 0.715, "600 K": 0.725}, "notes_on_the_results": {"cautions": ["In this cell, halving or doubling the Gaussian changes the value at 100 K by 16%."]}}, "run_times": ["r²SCAN+rVV10 relaxation, perturbation theory and Allen–Feldman sums in our DFT code (118 atoms): 1,817 s on 16 vCPUs (AMD EPYC)."]}